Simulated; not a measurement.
{"formula": "Sc2PdGa2", "space_group": "P4/mbm", "property": "optical response and colour of a metal", "method": {"name": "r²SCAN", "program": "dft", "known_error": "In our tests on 21 metals, its reflectance near 633 nm missed the measured one by 4 percentage points in the median, but by 19 to 28 in copper, TiN and AuAl₂, and in an earlier test by 38 in VN."}, "notes": ["The spectrum is that of independent particles, without local fields or spin–orbit coupling. The free electrons' damping isn't calculated, but taken as 0.1 eV. The transitions between bands are smeared by 0.1 eV, and their lifetimes, which would smooth peaks and dips, are left out.", "A reflectance is a flat surface's at normal incidence, and the colour is that of its mirror reflection in daylight. They and ε are means over polarisations. The film is free-standing and has that mean ε, and the sunlight is AM1.5G. The sphere is far smaller than the wavelength, and a value for a range is a mean over photon energy. The dip is the lowest clear local minimum from 390 to 750 nm, and its place is only rough.", "The lowest plasmon is taken as the first energy at which ε₁ rises through zero with an ε₂ under 2, or under 5 if that zero is sharp. The strongest peak of energy loss can lie far higher. Over 8 eV ε₁ often grazes zero, so the plasmon can be many eV wide, and another zero could have counted. Its energy hasn't been tested against measurement."], "structure": {"cell": {"a": 6.675, "c": 4.049}, "sites": [["Sc", "4g", 0.1692, 0.6692, 0], ["Pd", "2b", 0, 0, 0.5], ["Ga", "4h", 0.3661, 0.8661, 0.5]], "relaxed_in": "r²SCAN", "starting_structure": "a calculated one from the Open Quantum Materials Database"}, "values": {"unscreened_plasma_energy_of_free_electrons_eV": 3.46, "least_unscreened_plasma_energy_over_polarisations_eV": 2.67, "polarisation_of_plasmon_and_onset": "along c", "lowest_plasmon_eV": 14.08, "interband_onset_eV": null, "reflectance_percent": {"450 nm": 46, "550 nm": 53, "633 nm": 48, "650 nm": 48}, "permittivity_at_633_nm": {"ε1": 3.2, "ε2": 19}, "dip_in_reflectance": {"wavelength_nm": 680, "reflectance_percent": 48}, "interband_ε2": {"0.5 eV": 28, "0.75 eV": 43, "1 eV": 40, "1.25 eV": 22, "1.5 eV": 18, "2 eV": 20, "3 eV": 11, "5 eV": 7.6}, "colour_CIELAB": {"L*": 77, "a*": -5, "b*": 5, "C*": 7}, "sunlight_absorbed_by_an_opaque_piece_percent": 45, "daylight_through_a_10_nm_film_percent": 24, "width_of_hyperbolic_range_eV": 0.0, "absorption_of_a_small_sphere_in_water_um2_per_um3": {"400 to 700 nm": 18, "700 to 1350 nm": 7.0}, "mean_interband_ε2_from_800_to_2500_nm": 32}, "ground_state": {"method": "r²SCAN", "program": "dft", "energy_above_hull_meV_per_atom": 12, "magnetic_order": "none"}, "notes_on_the_results": {"notes": ["The free electrons' plasma energy is 3.46 eV (2.7 across c and 4.7 along c). The plasmon is given for light polarised along c, where the crystal conducts best. That polarisation's ε₁ first rises through zero at 1.80 eV, but with an ε₂ of 7.0 that is too damped to count as a plasmon. The lowest zero that is sharp, or has little loss, is the plasmon at 14.08 eV.", "Up to 8 eV, the mean ε₂ of the transitions between bands has local peaks of 47 at 0.8 eV and 11 at 5.6 eV. For light polarised along c, the ε₂ of the transitions between bands is already over 1 at 0.3 eV, the lowest energy that is looked at, so no onset is given. A clear window, in which it stays under 1 just above the plasmon, is looked for only where the plasmon lies under 5 eV.", "At 633 nm, by axis, ε is 3.5 + 25i across c and 2.7 + 8.4i along c. Depending on the polarisation, it reflects 55% across c and 34% along c, a contrast of 21 points.", "Between 0.5 and 5 eV, a small sphere of it in water absorbs with its most prominent peak at 1.70 eV, where its cross-section for each volume is 13 μm² per μm³ and ε is −2.9 + 6.8i for the polarisation that absorbs most. By 5 eV that cross-section has risen further, to 49. The sphere's plasmon needs ε₁ near −3.5 and a small ε₂.", "From 2.11 eV to 4.34 eV, ε₁ is negative for one polarisation and positive for another, and that is the widest of several such stretches. But to count as hyperbolic it has to be larger in size than ε₂ in both, and no such range is 0.05 eV wide. Within that stretch it comes nearest at 2.51 eV, where ε is −6.0 + 14i across c and 3.7 + 8.8i along c."]}, "run_times": {"this_property": ["r²SCAN single point with independent-particle optics (10 atoms, 350 k-points, 175-point k-mesh for the optics, 152 bands, k·p interpolation between the k-points): 91 s on 4 vCPUs (AMD EPYC)."]}}